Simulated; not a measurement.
{"formula": "Pb2OICl", "space_group": "Cmme", "property": "band gap", "method": {"name": "HSE06, without phonons or spin–orbit coupling, but for the values that name the coupling", "program": "dft", "known_error": "In our tests on ten halides of Tl or Pb, HSE06 without spin–orbit coupling missed the measured gap by 0.3 eV on average, either way."}, "notes": ["HSE06's band edges were sought on its k-mesh, at points where the ground state's bands lie at or near their edges, and where its own levels pointed to a narrower gap. So a place that symmetry doesn't fix is usually taken from those bands, and is only rough.", "The change that spin–orbit coupling makes to the gap is from HSE06 made self-consistent with it.", "In our tests on five halides of Tl or Pb, HSE06's gap with the coupling was 0.4 to 1.0 eV narrower than the measured one.", "Coordinates of k are in the reciprocal axes of the conventional cell."], "values": {"band_gap_eV": 2.64, "gap_type": "indirect", "valence_top_at": "near k = (0.54, 0.06, 0.5)", "conduction_bottom_at": "Γ", "least_direct_gap_eV": 3.21, "least_direct_gap_at": "Γ", "band_gap_with_spin_orbit_eV": 2.36, "least_direct_gap_with_spin_orbit_eV": 2.82}, "structure": {"cell": {"a": 6.228, "b": 13.198, "c": 6.548}, "sites": [["Pb", "8m", 0, 0.0999, 0.1811], ["O", "4a", 0.25, 0, 0], ["I", "4g", 0, 0.25, 0.7546], ["Cl", "4b", 0.25, 0, 0.5]], "relaxed_in": "r²SCAN+rVV10", "starting_structure": "a calculated one, made by putting other elements into a structure from the Materials Project or the Crystallography Open Database and relaxing it with the learned potential PET-OMat"}, "ground_state": {"method": "r²SCAN+rVV10", "program": "dft", "energy_above_hull_meV_per_atom": 7, "band_gap_eV": 2.18, "band_gap_with_spin_orbit_eV": 1.91, "magnetic_order": "none"}, "run_times": {"this_property": ["HSE06 single point with band energies, 2 runs (10 atoms): 22 s (3×3×3 k-mesh, bands at 1 k-point) and 24 s (36 k-points, bands at 4 k-points) on 16 vCPUs (Intel Xeon).", "HSE06+SOC single point with band energies (10 atoms, 3×3×3 k-mesh, bands at 1 k-point): 45 s on 16 vCPUs (AMD EPYC).", "Together these used 24 vCPU-minutes."]}}